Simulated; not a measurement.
{"formula": "Sr2CuAgAs2", "space_group": "P-6m2", "property": "band gap", "method": {"name": "HSE06, without phonons or spin–orbit coupling, but for the values that name the coupling", "program": "dft", "known_error": "In our tests on 80 compounds of Cu or Ag, HSE06 missed the measured gap by 0.35 eV on average, and was usually too narrow."}, "notes": ["The change that spin–orbit coupling makes to the gap is from HSE06 made self-consistent with it."], "structure": {"cell": {"a": 4.407, "c": 8.458}, "sites": [["Sr", "2g", 0, 0, 0.2474], ["Cu", "1c", "1/3", "2/3", 0], ["Ag", "1f", "2/3", "1/3", 0.5], ["As", "1d", "1/3", "2/3", 0.5], ["As", "1e", "2/3", "1/3", 0]], "relaxed_in": "r²SCAN", "starting_structure": "a calculated one from the Open Quantum Materials Database"}, "values": {"band_gap_eV": 0.58, "gap_type": "direct", "valence_top_at": "Γ", "conduction_bottom_at": "Γ", "least_direct_gap_eV": 0.58, "band_gap_with_spin_orbit_eV": 0.52, "least_direct_gap_with_spin_orbit_eV": 0.52}, "ground_state": {"method": "r²SCAN", "program": "dft", "energy_above_hull_meV_per_atom": 26, "band_gap_eV": 0.21, "magnetic_order": "none"}, "run_times": {"this_property": ["HSE06 single point (6 atoms, 144 k-points): 25 s on 16 vCPUs (Intel Xeon).", "HSE06 single point with band energies (6 atoms, 144 k-points, bands at 3 k-points): 29 s on 16 vCPUs (AMD EPYC).", "r²SCAN+SOC single point with band energies (6 atoms, 108 k-points, with a search for the band edges over many further k-points): 7 s on 16 vCPUs (AMD EPYC).", "HSE06+SOC single point (6 atoms, 144 k-points): 96 s on 16 vCPUs (AMD EPYC).", "HSE06+SOC single point with band energies (6 atoms, 144 k-points, bands at 3 k-points): 4.2 min on 16 vCPUs (AMD EPYC).", "Together these used 1.8 vCPU-hours."]}}